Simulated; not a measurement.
{"formula": "CsNaTe", "space_group": "P4/nmm", "property": "point defect", "of": {"defect": "Sr on Cs's site"}, "method": {"name": "HSE06 supercell at one k-point, with the atoms held where r²SCAN+rVV10 left them after a search in PBEsol, and corrected for its size", "program": "VASP 6.6.1, with our DFT code for the band gap and the permittivities, and pydefect 0.10.1 for the correction"}, "notes": ["Charges from +1 to −1 were calculated, in a supercell of 48 atoms whose images lie 13.6 Å apart. There, at one mean-value k-point, away from Γ, VASP relaxed ten defect structures with PBEsol, and then, with r²SCAN+rVV10, the best at each charge that the defect held. A relaxation stops, often at its first step in the second functional, once it is predicted to gain under 4 meV more in the first or 8 meV in the second, and that gain is counted. One that runs out of steps may have up to 50 meV left. The size correction (after Kumagai and Oba) uses a static permittivity of 7.3 to 7.6 by axis.", "Only the nearest neighbours are listed, so longer bonds may be left out.", "The remaining notes are on the crystal's structure and ground state.", "The gap in r²SCAN+rVV10 is typically 20 to 30% too narrow, by our tests.", "With spin–orbit coupling a gap in r²SCAN+rVV10 is usually too narrow, so it needn't be nearer the real one than the gap without."], "caution": "Some of these results are doubtful; see the notes after them.", "structure": {"origin_choice": 2, "cell": {"a": 5.278, "c": 8.508}, "sites": [["Cs", "2c", 0.25, 0.25, 0.3449], ["Na", "2a", 0.75, 0.25, 0], ["Te", "2c", 0.25, 0.25, 0.7998]], "relaxed_in": "r²SCAN+rVV10", "starting_structure": "a calculated one from the Materials Project"}, "values": {"host_band_gap_eV": 2.9, "stable_charges": [1, 0], "transition_levels": [{"charges": "+1/0", "above_valence_band_eV": 2.84, "below_conduction_band_eV": 0.06, "kind": "shallow donor"}]}, "ground_state": {"method": "r²SCAN+rVV10", "program": "our DFT code", "energy_above_hull_meV_per_atom": 0, "magnetic_order": "none"}, "notes_on_the_results": {"notes": ["VASP then ran HSE06 on two of the defect's structures and on the perfect cell, with the atoms held. Those are the states that were stable in r²SCAN or might become so, and the hybrid hasn't tested any other charge. The valence-band top is the perfect cell's highest level, moved by r²SCAN's step from its k-point to the true top, and the gap of 2.9 eV is HSE06's by our DFT code. These values leave out spin–orbit coupling, which narrows the ground state's gap by 0.25 eV.", "As the Fermi level rises through the gap, the defect's charge goes from +1 to 0. (+1/0) is shallow: no deeper state of its electron was found, and a hydrogen-like model with a calculated band mass of 0.25 free-electron masses binds it by roughly 0.061 eV. No negative state was found to be stable in the gap.", "Counting from the valence-band top, the study from r²SCAN+rVV10's energies, in the same gap, has (+1/0) shallow, about 0.061 eV from the conduction-band bottom by a hydrogen-like model.", "At a charge of +1, it has 6 Te at 3.56 to 4.27 Å and 4 Na at 3.80 Å, where Cs had 6 Te at 3.87 to 4.64 Å, 4 Na at 3.95 Å and 4 Cs at 4.57 Å (of which 4 Cs are now 4.81 Å away), and lies 0.3 Å off the site.", "In HSE06 some of the charge is in a band at a charge of 0, so that state is left out.", "At a charge of −1 the extra electrons spread widely from each of the search's usual starting structures that settled in PBEsol, whose conduction band lies too low. So four distorted starting structures were relaxed again at a k-point where that band lies 0.47 eV higher. The lowest structure that kept those electrons localised gave no such state back at the usual k-point, with its atoms held. A DX centre isn't ruled out.", "These further numbers aren't settled. A state at a charge of 0 isn't counted, since some of the charge is in a band. If it is counted, then by HSE06's own states, at +1 and 0, (+1/0) lies 0.06 eV inside the conduction band. The energy of so spread an electron depends on the cell. At its one k-point, the perfect crystal's lowest empty level lies 0.45 eV above the conduction-band bottom, and the electron gains up to 0.07 eV by exchange with itself.", "A shallow level's depth isn't the hybrid's own, since the model takes its mass and permittivity from the study in r²SCAN. HSE06 often makes so wide a gap too narrow, by a few tenths of an eV or, in the widest, by over 2 eV, so levels may lie further from one edge or both than is given, and one just inside the true gap may be missed.", "The remaining notes are on the crystal's structure and ground state.", "Learned potentials relaxed some other structures of this formula and put them higher, and DFT didn't calculate them, so one may still be lower."], "on_the_method": {"known_error": "Twenty donors' levels were 0.13 eV from measured ones on average, but the eight deeper than 0.1 eV were 0.3 off and the worst 1.2."}}, "run_times": {"this_property": ["Our DFT code, r²SCAN single point, 2 runs (6 atoms): 7 s (36 k-points) and 8 s (150 k-points) on 4 vCPUs (AMD EPYC).", "Our DFT code, r²SCAN single point with band energies, 2 runs (6 atoms, 36 k-points): 8 s (bands at 12 k-points) and 12 s (bands at 46 k-points) on 4 vCPUs (AMD EPYC).", "Our DFT code, HSE06 single point with band energies (6 atoms, 75 k-points, bands at 2 k-points): 43 s on 16 vCPUs (Intel Xeon).", "Our DFT code, r²SCAN single point with band energies (6 atoms, 72 k-points, bands at 4 k-points): 13 s on 4 vCPUs (Intel Xeon).", "Our DFT code, r²SCAN DFPT Γ-point phonons, permittivity and Born charges with their ground state (6 atoms, 64 k-points, further k-points of its own for the field's response): 15 s on 16 vCPUs (AMD EPYC).", "pydefect, finite-size charge corrections, 11 runs: 2 to 4 s each on 4 vCPUs, summing to 30 s.", "Its runs, timed or not, include those on the perfect crystal, and the semilocal search for the defect's structures."]}}